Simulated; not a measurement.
{"step": "TaNF* → TaF* + N*", "face": "ε-TaN(10-11)", "about": "Part of a network of reactions for the thermal atomic layer deposition of TaN on itself. The slab was cut from the crystal at rev-vdW-DF2's lattice (a = 5.210, c = 2.913 Å), and is 9.2 Å thick, with its lowest 58% of atoms held and N outermost. In rev-vdW-DF2 it had the lowest surface energy of 12 endings with the film's own formula, of 4 low-index faces that aren't polar, each in its smallest cell. In rev-vdW-DF2's tests of this slab with Cl, CO and an adatom, a finer k-mesh than the energies' moved an energy of adsorption by up to 0.02 eV (0.7%), a wider cell (where the site was the same) by 0.006 eV (0.3%), and more held layers by 0.03 eV (1.1%), where the percentages are of those energies' mean size. Vibrations are taken on a rigid slab, so by the reduced mass the stretch of a bond to one of its N, other than H's, can be a quarter or more too low. The film is taken to be this form of the crystal, though it may grow in another, or be amorphous.", "method": "Plane-wave PAW DFT in our DFT code. rev-vdW-DF2 made the structures and vibrations, from starts that learned potentials proposed, and r²SCAN+rVV10, optB88-vdW and RPBE are single points on those structures. optB88-vdW is close kin to rev-vdW-DF2, so their agreement shows little, and RPBE has no dispersion, so it binds large fragments too weakly. A star marks what is adsorbed. Each fragment is alone in its cell on a clean face, where a film that grows is crowded and rough. Energies are electronic, with no zero-point energy unless they say so. The slab is Ta48N48, with its lowest 56 atoms held, in a cell of 1.12 nm² by 25 Å, with a dipole correction. Its k-mesh is 2×2 shifted for structures and 3×3 shifted for energies, which are extrapolated from a Gaussian smearing of 0.2 eV. Each energy had a search for lower electronic states. rev-vdW-DF2's also tested for a magnet, and the other methods have spin only where it found one. Wavenumbers are with the slab held still, so by the reduced mass the stretch of a bond to one of its atoms is too low, by up to about half where that atom is much the lighter. Reactants and products are each at their lowest found, and apart, from runs that aren't among those timed here. Atoms count as bonded within 1.22 times the sum of their covalent radii plus 0.1 Å, and hollows of different stacking aren't told apart.", "search": "The learned potential PET-MAD began 18 scans and 40 guesses with the bonds half made, and refined the lowest, which it also tried at 24 other places. Another learned potential climbed from 32 copies of the lowest tops. DFT tried 1 of the lowest paths, and a lower one may exist. Moves between sites and conformers are taken to be faster than the step. One calculator jumped between all these structures, which is the likely cause of any warning on its trajectory's energy.", "known_errors": ["Against 15 barriers of small molecules on Ru, Rh, Ir and NiAl, derived from measurements (three are those of functionals that match molecular beams, one of them RPBE), the mean absolute error was 0.41 eV (46% of the mean size) in rev-vdW-DF2, 0.50 (55%) in r²SCAN+rVV10, 0.35 (39%) in optB88-vdW and 0.16 (18%) in RPBE. On average rev-vdW-DF2 put the 7 from the gas 0.56 eV (77%) too low, the 5 splittings on the surface 0.29 eV (31%) too low and the 3 recombinations 0.28 eV (22%) too high. In rev-vdW-DF2, 29 differences between them of over 0.2 eV (0.87 on average) were 58% off, and 86% had the right sign. So rev-vdW-DF2 missed our pass mark (0.2 eV and 25%, with differences under 50% off and 85% right in sign). RPBE met it. Trends between faces are barely tested. No measured case had a halogen, a precursor or a large ligand, or was on Mo or a silicide.", "In all 26 whole reactions that were checked against tabulated enthalpies (of metal halides, carbonyls and RuO₄), all four methods put the way from the gaseous precursor to the film too far uphill, by a mean 1.6 to 1.9 eV a molecule (47% to 57% of the mean size). Their spread doesn't show this error, and how it's shared among the steps is unknown.", "A random 162 steps were searched again on PET-MAD alone, about three times as hard and from another seed. In rev-vdW-DF2 its top was over 0.1 eV lower (about 14% of a typical barrier) in 24, and that much higher in 11. Only 10 of the lower ones were converged saddles that lead to the products, and those were at most 0.5 eV lower.", "As a test of the program alone, VASP made r²SCAN+rVV10 single points on the same structures for 1099 steps of smaller fragments without spin. Its barriers differed from our DFT code's by a mean 0.004 eV (0.6% of their mean size), and by at most 0.03."], "outcome": "The top is a saddle that was converged on DFT's forces, with a negative curvature along its mode. DFT relaxations from its two sides gave the structures before and after it. Those could stop at 0.05 eV/Å, so either may be a shelf and no true minimum.", "top_above_the_reactants_eV": {"rev-vdW-DF2": 1.37, "r²SCAN+rVV10": 1.48, "optB88-vdW": 1.31, "RPBE": 1.35, "range": "0.17 eV, 12% of their mean size (0.17 eV without RPBE)"}, "reaction_energy_eV": {"rev-vdW-DF2": 0.96, "r²SCAN+rVV10": 1.03, "optB88-vdW": 0.9, "RPBE": 0.88, "range": "0.15 eV, 16% of their mean size (0.13 eV without RPBE)", "signs": "agree"}, "rates": {"about": "By transition-state theory, at kT/h over the highest in free energy of the top and the two sides, with no tunnelling, diffusion or count of equivalent paths. Where two fragments meet, a constant is per site, and is to be multiplied by both coverages. The adsorbate's atoms vibrate harmonically on a rigid slab, with imaginary modes and those under 50 cm⁻¹ raised to that, which understates the entropy of what is loosely bound.", "°C": [200, 300, 400], "forward": {"rev-vdW-DF2_zero_point_change_to_the_top_eV": -0.03, "rev-vdW-DF2_prefactor_over_the_top_at_300_°C_per_s": "7.7e+12", "log10_rate_constant_per_s": {"rev-vdW-DF2": [-1.5, 1.0, 2.8], "r²SCAN+rVV10": [-2.6, 0.1, 2.0], "optB88-vdW": [-0.8, 1.6, 3.3], "RPBE": [-1.2, 1.3, 3.0], "range": [1.8, 1.5, 1.3], "range_without_RPBE": [1.8, 1.5, 1.3]}}, "backward": {"rev-vdW-DF2_zero_point_change_to_the_top_eV": -0.01, "rev-vdW-DF2_prefactor_over_the_top_at_300_°C_per_s": "2.9e+12", "log10_rate_constant_per_s": {"rev-vdW-DF2": [8.1, 8.9, 9.4], "r²SCAN+rVV10": [7.7, 8.5, 9.1], "optB88-vdW": [8.2, 8.9, 9.5], "RPBE": [7.5, 8.4, 9.0], "range": [0.7, 0.5, 0.5], "range_without_RPBE": [0.5, 0.4, 0.4]}}}, "in_rev-vdW-DF2": {"apart": {"TaNF*": "Ta to 2 N and 4 Ta; N to 2 Ta", "TaF*": "Ta to 2 N and 4 Ta", "N*": "N to 3 Ta"}, "along_the_path": {"before": {"eV_against_the_top_on_the_structures_mesh": -1.23, "parting_Ta1–N3_Å": 1.98, "bonded": "Ta to 2 N and 4 Ta; N to 2 Ta"}, "top": {"eV_against_the_top_on_the_structures_mesh": 0.0, "parting_Ta1–N3_Å": 3.35, "bonded": "Ta to 2 N and 4 Ta; N to 3 Ta"}, "after": {"eV_against_the_top_on_the_structures_mesh": -0.06, "parting_Ta1–N3_Å": 3.71, "bonded": "Ta to 2 N and 4 Ta; N to 3 Ta"}}, "at_the_top": {"bonds_to_the_slab_Å": {"Ta1–N(s)": [1.98, 2.04], "Ta1–Ta(s)": [2.88, 2.93, 2.97, 3.6], "N3–Ta(s)": [1.95, 2.17, 2.39]}, "own_bonds_Å": {"Ta1–F2": 1.89}, "bader_charge_e": -0.54, "bader_charges_e": {"Ta1": 1.53, "F2": -0.68, "N3": -1.39}, "work_function_eV": {"clean": 4.28, "with_it": 4.81}, "d_band_centre_of_the_bonded_atoms_when_clean_eV": 0.92, "largest_move_of_a_slab_atom_Å": 0.22, "wavenumbers_cm-1": "52 73 86 134 171 176 417 628 636", "structure_Å": "Ta1 0.00 0.00 1.00; F2 0.20 0.26 2.87; N3 -3.08 1.18 0.40; Ta(s) -1.86 0.38 -1.22; Ta(s) 0.27 -2.29 -0.86; Ta(s) 0.16 3.06 -0.89; N(s) 0.21 1.01 -0.75; Ta(s) 2.45 0.31 -0.49; N(s) -1.28 -1.25 0.16; Ta(s) -5.04 0.40 -0.73; Ta(s) -3.08 2.92 -0.47"}}, "doubts": ["Some of these results are doubtful; see the notes after them."], "notes_on_the_results": {"doubts": ["On a rigid slab the saddle has no imaginary mode, so its lowest one is left out of the rates."]}, "run_times": ["a search for a fragment's poses with the learned potential PET-MAD (99 atoms): 394 s on 16 vCPUs (AMD EPYC).", "a search for a step's saddles with the learned potential PET-MAD (99 atoms): 665 s on 16 vCPUs (AMD EPYC).", "rev-vdW-DF2 search for a saddle and its ends in our DFT code, with the learned potential PET-MAD choosing the steps (99 atoms): 598 s on 16 vCPUs (AMD EPYC).", "rev-vdW-DF2 relaxation of a slab in our DFT code (96 atoms): 72 s on 16 vCPUs (AMD EPYC).", "rev-vdW-DF2 single point on a slab in our DFT code, with a search for lower electronic states, 3 runs (96 to 99 atoms): 51 to 1,028 s each on 16 vCPUs (AMD EPYC, Intel Xeon).", "r²SCAN+rVV10 single point on a slab in our DFT code, with a search for lower electronic states, 2 runs (96 to 99 atoms): 290 to 514 s each on 16 vCPUs (AMD EPYC, Intel Xeon).", "optB88-vdW single point on a slab in our DFT code, with a search for lower electronic states, 2 runs (96 to 99 atoms): 78 to 116 s each on 16 vCPUs (AMD EPYC, Intel Xeon).", "RPBE single point on a slab in our DFT code, with a search for lower electronic states, 2 runs (96 to 99 atoms): 84 to 153 s each on 16 vCPUs (AMD EPYC, Intel Xeon).", "searches for saddles and their ends with a learned potential, and not DFT (99 atoms): 32 s on one shared H100.", "rev-vdW-DF2 force constants of an adsorbate by finite differences in our DFT code (99 atoms): 374 s on 16 vCPUs (AMD EPYC)."]}